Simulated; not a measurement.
{"formula": "La3TiO6", "space_group": "Cmc2_1", "property": "orbital make-up of the electronic states", "method": {"name": "r²SCAN+U (U = 1.4 eV on Ti), with Löwdin's projections of the states", "program": "our DFT code", "known_error": "In our tests on eleven compounds of Cr to Ni, VASP's U, which acts on other orbitals than our DFT code's, gave the d states 1 to 9 points more of the valence edge, in one made the lowest empty state another band's, and moved the d states' centre up by up to 0.4 eV and the anion's p down by up to 0.6 in the five where those were compared, while another choice of orbitals often changes a share by 10 to 60% of itself."}, "notes": ["Our DFT code projects the states on free atoms' orbitals, made orthogonal by Löwdin's method, and our own script averages over energy, so counts and shares are approximate.", "A shell's centre is the mean energy of the middle 80% of its filled states, over all its element's atoms, and its marks are the means around their 10% and 90% points. Its count includes its share of the bonds, so a formally empty shell has one too.", "What a shell has below the lowest energy that is counted, as in the 2s bands of N, O and F, is left out, so its count can be short.", "Energies are from the valence-band top, and states are counted down to −12 eV. A shell may have gaps between its marks, so its centre is a mean and needn't be a level. Weight in a distant band can pull a mark far out, and the centre too.", "The U lowers the filled states of the shell that it acts on and raises the empty ones, so these figures depend on its size.", "The shares of the highest filled and the lowest empty state are means over any states that are degenerate with them. Those within 0.3 eV can differ, since a flatter band nearby can outweigh that state.", "The rest of the states lies in shells that aren't named, such as most elements' outer s, or in no orbital, as between the atoms. Most metals' empty p shells aren't projected on, so their neighbours' counts and shares take in part of that weight.", "The d shell of La is wide enough to take in part of the neighbours' states, so its weight in the filled states can be too high.", "The f shell of La is empty in the free atom, so its count is mixed in from other states, and its weight in the filled states depends much on the projection.", "r²SCAN puts the empty f levels of La too low, so their share of the lowest empty states can be too high.", "The remaining notes are on the crystal's structure and ground state.", "r²SCAN+U can choose the wrong magnetic order, or give one to a crystal that really has none.", "A U can give moments to a compound with one d electron that really has none, as it does the metal SrVO₃, and VO₂, whose ions really pair."], "caution": "The crystal's structure or ground state is in some doubt; see the notes after the results.", "structure": {"cell": {"a": 9.491, "b": 11.822, "c": 5.757}, "sites": [["La", "4a", 0, 0.1045, 0], ["La", "8b", 0.1947, 0.3925, 0.0385], ["Ti", "4a", 0, 0.308, 0.5735], ["O", "4a", 0, 0.2818, 0.2435], ["O", "4a", 0, 0.4488, 0.7486], ["O", "8b", 0.1579, 0.2435, 0.7395], ["O", "8b", 0.1586, 0.0115, 0.2719]], "relaxed_in": "r²SCAN+U (U = 1.4 eV on Ti)", "starting_structure": "a calculated one from the Alexandria database"}, "values": {"filled_shells": {"La 5d": {"electrons_per_atom": 1.2, "centre_eV": -5.14, "lower_mark_eV": -5.9, "upper_mark_eV": -4.1}, "La 4f": {"electrons_per_atom": 0.2, "centre_eV": -4.25, "lower_mark_eV": -5.4, "upper_mark_eV": -3.2}, "Ti 3d": {"electrons_per_atom": 2.2, "centre_eV": -3.59, "lower_mark_eV": -5.8, "upper_mark_eV": 0.0}, "O 2p": {"electrons_per_atom": 4.8, "centre_eV": -4.7, "lower_mark_eV": -5.8, "upper_mark_eV": -3.7}}, "shares_within_0.3_eV_of_the_valence_band_top_percent": {"Ti 3d": 71, "O 2p": 17, "La 5d": 5, "La 4f": 3, "the rest": 3}, "shares_within_0.3_eV_of_the_conduction_band_bottom_percent": {"La 5d": 37, "Ti 3d": 25, "La 4f": 16, "O 2p": 9, "the rest": 13}, "shares_of_the_highest_filled_state_percent": {"Ti 3d": 72, "O 2p": 18, "La 5d": 4, "La 4f": 3, "the rest": 4}, "shares_of_the_lowest_empty_state_percent": {"Ti 3d": 22, "La 5d": 21, "La 4f": 14, "O 2p": 10, "the rest": 33}, "other_spins_edge_below_the_valence_band_top_eV": 3.35, "other_spins_edge_above_the_conduction_band_bottom_eV": 0.13, "top_and_bottom_have_opposite_spins": false}, "ground_state": {"method": "r²SCAN+U", "program": "our DFT code", "energy_above_hull_meV_per_atom": 75, "magnetic_order": "ferromagnetic", "kind_of_order_is_decided_in_this_method": false}, "notes_on_the_results": {"notes": ["The remaining notes are on the crystal's structure and ground state.", "The magnetic order is undecided, since the lowest states are too close to rank with confidence.", "The gap depends on the order: in r²SCAN+U and on the same k-points, another state, with opposed spins and no net moment, has a gap that is 0.06 eV wider.", "The electrons with a U may settle in several states, and this is the lowest that a search found in this cell."]}, "run_times": {"this_property": ["Our DFT code, r²SCAN+U single point with density of states (20 atoms, 80 k-points, 640-point k-mesh for the density of states, spin-polarised): 1.9 min on 16 vCPUs (AMD EPYC)."]}}